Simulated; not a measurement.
{"formula": "Sr2NiTeO6", "space_group": "P2_1/c", "property": "magnetic ordering temperature, exchange couplings and magnons", "method": {"name": "r²SCAN+U (U = 2.4 eV on Ni) fit to collinear orders' energies, with a classical Monte Carlo", "program": "The DFT code and UppASD 6.0.2", "known_error": "On oxides and fluorides with a U it was mostly too low, and came within a quarter of the measured ordering temperature for 7 of 9 in our first test but only 1 of 11 in a second, where it gave 0.1 to 2 times the measured one, and it was far too high for a ferromagnetic iodide."}, "notes": ["The couplings are from the energies of collinear orders, with the relaxed crystal held. 17 runs were made, in cells of up to 40 atoms. The k-meshes have 16 to 36 points.", "The Curie–Weiss temperature is much rougher than an ordering temperature, and can have the wrong sign where couplings compete.", "A coupling's neighbours are the number of such pairs that an atom of its first site has, on average.", "With the same couplings, quantum spins S would have mean-field and Curie–Weiss temperatures (S + 1)/S times as large as these classical ones.", "With a U the couplings and magnons may still be too strong. Classical spins order too low, which can hide that in the temperature.", "The values leave out spin–orbit coupling.", "The remaining notes are on the crystal's structure and ground state.", "In our tests on oxides of divalent Mn or Ni, the gap in r²SCAN with a U was mostly too narrow, by up to 1.8 eV.", "r²SCAN+U can choose the wrong magnetic order, or give one to a crystal that really has none."], "caution": "Some of these results are doubtful; see the notes after them.", "structure": {"cell": {"a": 5.629, "b": 5.588, "c": 9.7, "beta": 125.41}, "sites": [["Sr", "4e", 0.2523, 0.0148, 0.7496], ["Ni", "2a", 0, 0, 0], ["Te", "2d", 0.5, 0, 0.5], ["O", "4e", 0.2061, 0.0045, 0.2597], ["O", "4e", 0.2688, 0.721, 0.0281], ["O", "4e", 0.3092, 0.2381, 0.0279]], "relaxed_in": "r²SCAN+U (U = 2.4 eV on Ni)", "starting_structure": "a calculated one from the Alexandria database"}, "values": {"neel_temperature_K": 19, "mean_field_temperature_K": 40, "curie_weiss_temperature_K": -98, "model_keeps_the_order": true, "magnon_bandwidth_meV": 19, "fastest_magnon_speed_km_per_s": 11, "mean_spins_with_what_they_induce_μB": {"Ni": 2.0}, "chief_couplings": [{"pair": "Ni–Ni", "distance_Å": 5.6, "neighbours": 2, "spins": "opposed", "J_meV": -2.57}, {"pair": "Ni–Ni", "distance_Å": 5.6, "neighbours": 4, "spins": "half opposed", "J_meV": -2.12}, {"pair": "Ni–Ni", "distance_Å": 5.6, "neighbours": 4, "spins": "half opposed", "J_meV": -2.11}, {"pair": "Ni–Ni", "distance_Å": 5.63, "neighbours": 2, "spins": "opposed", "J_meV": -2.1}, {"pair": "Ni–Ni", "distance_Å": 7.91, "neighbours": 2, "spins": "parallel", "J_meV": 0.17}, {"pair": "Ni–Ni", "distance_Å": 7.93, "neighbours": 2, "spins": "parallel", "J_meV": 0.34}]}, "measured": ["Measured on Sr2NiTeO6 (phase not stated): Curie-Weiss temperature -210 K (nanostructure, nanocrystalline sample, magnetic susceptibility).", "Measured on Sr2NiTeO6 (monoclinic double perovskite, C2/m): Néel temperature 35 K (powder)."], "ground_state": {"method": "r²SCAN+U", "program": "dft", "energy_above_hull_meV_per_atom": 0, "magnetic_order": "antiferromagnetic"}, "notes_on_the_results": {"notes": ["They are fitted to E = −Σ J e·e over pairs of unit vectors, so a positive J favours parallel spins. There are 6 couplings, out to 7.9 Å, which take in those of longer bonds. The fit has no separate term for one bond within that reach, at 7.93 Å, so its coupling is either missing or taken in by others. The fit misses the energies by 0.05 meV per spin, where those energies span 18 meV per spin.", "All of one atom's couplings add up to: Ni +10.4 meV. In such a sum each counts as positive where it favours this order. In the model, parallel spins lie 18 meV per spin above this order, with the structure held.", "In the model this order is stable against every small turn, so no spiral, canting or other order lies lower.", "Couplings that oppose this order cancel 45% of those that favour it. The Monte Carlo's figure is sensitive to errors in that share.", "The magnons are from linear spin-wave theory without anisotropy. The lowest branch's long waves travel at up to 2.3 km/s. Another branch, with little or no gap, reaches 11 km/s, by the same theory in our own scripts. The second is taken as the magnons' speed."]}, "run_times": {"this_property": ["r²SCAN+U single point, 16 runs (spin-polarised): from 9 s (20 atoms, 36 k-points) to 22 s (40 atoms, 18 k-points) on 16 vCPUs (AMD EPYC), summing to 4.1 min.", "r²SCAN+U single point (20 atoms, 36 k-points, spin-polarised): 21 s on 4 vCPUs (Intel Xeon).", "UppASD, classical Heisenberg Monte Carlo temperature scan with the model's ground state and spin waves (4 spins and 32 couplings per cell, supercells of some thousands of spins): 24 s on 16 vCPUs (AMD EPYC).", "Together these used 74 vCPU-minutes."]}}